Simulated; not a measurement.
{"formula": "YSc2N3", "space_group": "P-3m1", "property": "point defect", "of": {"defect": "O on N's site", "site": ["N", "2d", "1/3", "2/3", 0.8198]}, "method": {"name": "r²SCAN supercell at one k-point, searched from several starting structures in PBEsol, relaxed in VASP, given its energies by single points in our DFT code, corrected for its size, and set against HSE06's band edges", "program": "VASP 6.6.1 for the supercells' structures, with our DFT code for their energies, our DFT code for the band edges and the permittivity, and pydefect 0.10.1 for the correction", "known_error": "Twenty donors' levels were 0.15 eV from measured ones on average, but the seven deeper than 0.1 eV were 0.4 off and the worst 1.4; formation energies were 0.5 eV off for Schottky and Frenkel pairs, nearly all in halides, and a like calculation of neutral oxygen vacancies was 0.8 eV off. All those tests but the oxygen vacancies' had VASP's energies for the supercells, and not our DFT code's. The cells weren't relaxed again in our DFT code, which would usually change the energies only slightly."}, "notes": ["Only the nearest neighbours are listed, so longer bonds may be left out."], "caution": "Some of these results are doubtful; see the notes after them.", "values": {"host_band_gap_eV": 0.91, "stable_charges": [1, 0], "further_charges_may_be_stable": true, "transition_levels": [{"charges": "+1/0", "above_valence_band_eV": 0.91, "below_conduction_band_eV": 0.0, "kind": "shallow donor"}], "formation_energy_with_fermi_level_at_valence_band_top_eV": {"+1": -1.39, "0": -0.47}, "formation_energy_with_fermi_level_in_mid_gap_eV": -0.93, "growth_for_these_energies": {"favours_the_defect": "most", "chemical_potentials_from_elements_at_0_K_eV": {"O": -5.47, "N": -2.45}, "in_equilibrium_with": ["the phases into which the crystal would decompose, in its place", "solid YN from the Materials Project", "solid Y₆ON₅ from Alexandria"]}}, "structure": {"cell": {"a": 3.278, "c": 8.029}, "sites": [["Y", "1a", 0, 0, 0], ["Sc", "2d", "1/3", "2/3", 0.3404], ["N", "1b", 0, 0, 0.5], ["N", "2d", "1/3", "2/3", 0.8198]], "relaxed_in": "r²SCAN", "starting_structure": "a calculated one from the Open Quantum Materials Database"}, "ground_state": {"method": "r²SCAN", "program": "our DFT code", "energy_above_hull_meV_per_atom": 54, "magnetic_order": "none"}, "notes_on_the_results": {"notes": ["Its formation energy is below zero at every Fermi level, so either the crystal takes up this defect in bulk, or a competing phase that would limit it isn't listed.", "Charges from +1 to −1 were calculated, in a supercell of 54 atoms whose images lie 9.8 Å apart. There, at one mean-value k-point, away from Γ, VASP relaxed eleven defect structures with PBEsol, and then, with r²SCAN, the best at each charge that the defect held. A relaxation stops, often at its first step in the second functional, once it is predicted to gain under 4 meV more in the first or 8 meV in the second, and that gain is counted. One that runs out of steps may have up to 50 meV left. The size correction (after Kumagai and Oba) uses a static permittivity of 59. Of two sites it is on the one that is lowest at a charge of +1, by 0.11 eV in PBEsol. Its other charges were started only there, and on another site its levels may differ.", "Aligned by the mean electrostatic potential, HSE06's valence-band top lies 0.42 eV below r²SCAN's, and its conduction-band bottom 0.13 eV above r²SCAN's, whose gap is 0.36 eV with the supercell's settings. Unless it is said below, a deep level stays put while those edges move, so its depth changes by that edge's shift.", "The formation energies and levels are from single points in our DFT code with r²SCAN, at the same k-point, on the structures that VASP relaxed: the perfect cell's and the defect's at a charge of +1. The elements' energies are our DFT code's too, as the chemical potentials are. The structures, the spins, the orbitals that decide which states count and the band masses are VASP's. So are r²SCAN's own gap and band edges above.", "The level (+1/0) is shallow: no deeper state of its electron was found by a search that began in PBEsol, and a hydrogen-like model with a calculated band mass of 0.24 free-electron masses binds it by under 0.01 eV.", "At a charge of +1, it has 3 Sc at 2.35 Å and 3 Y at 2.39 Å, where N had 3 Sc at 2.29 Å and 3 Y at 2.38 Å.", "These energies put the crystal 54 meV per atom above its competing phases of other formulas, so it is taken as level with them, which narrows the chemical potentials' range or fixes them.", "At a charge of −1 the extra electrons spread widely from each of the search's usual starting structures that settled in PBEsol, whose conduction band lies too low. So four distorted starting structures were relaxed again at a k-point where that band lies 0.16 eV higher. None gave a settled structure with those electrons localised in the gap. A DX centre isn't ruled out.", "N₂ and O₂ are taken as no richer than at 1000 K and 1 bar, and all else is at 0 K. No growth is in equilibrium with so unstable a crystal. Its own atoms' chemical potentials are on average 0.05 eV higher than those that are used, and one element's may be many times that, which would shift the formation energies, but not the levels.", "The remaining notes are on the crystal's structure and ground state.", "In r²SCAN, a gap as narrow as this crystal's is often half the real one, or less."]}, "run_times": {"this_property": ["Our DFT code, r²SCAN single point, 3 runs: from 7 s (6 atoms, 144 k-points) to 14 s (54 atoms, 1 k-point) on 4 vCPUs (Intel Xeon), summing to 35 s.", "Our DFT code, HSE06 single point with band energies (6 atoms, 243 k-points, bands at 1 k-point): 19 s on 16 vCPUs (AMD EPYC).", "Our DFT code, r²SCAN single point with band energies (6 atoms, 243 k-points, bands at 4 k-points): 4 s on 4 vCPUs (Intel Xeon 6975P-C).", "Our DFT code, r²SCAN DFPT Γ-point phonons, permittivity and Born charges with their ground state (6 atoms, 400 k-points, 1,176-point k-mesh for the density and further k-points of its own for the field's response): 26 s on 16 vCPUs (AMD EPYC).", "pydefect, finite-size charge corrections, 10 runs: 2 s each on 4 vCPUs (Intel Xeon), summing to 20 s.", "Its runs, timed or not, include those on the perfect crystal, and any on an element, but not those behind its hull of competing phases."]}}